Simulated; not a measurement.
{"property": "core-level binding energies and their shifts (XPS)", "surface": "bare monoclinic HfO₂(-111)", "species": "O (oxygen atom), adsorbed whole. It is bonded to 2 Hf and 1 O of the surface.", "structure_from": "r²SCAN+rVV10 in our DFT code relaxed it, after a search with a learned potential. It's the lowest structure found in which the adsorbate stays whole, and its reactions, which may lead lower, weren't searched for. In that functional it lies at -2.71 eV from the clean slab and the free adsorbate.", "series": ["Core levels after adsorption of single atoms on bare monoclinic HfO₂(-111), changing the element", "Core levels after adsorption of OHx on bare monoclinic HfO₂(-111), changing the number of H", "Core levels after adsorption of O on bare oxides, changing the oxide", "Core levels after adsorption of O on bare HfO₂, changing its form and face", "Core levels after adsorption of O on monoclinic HfO₂(-111), changing how the surface is ended"], "slab": "The slab was cut from the bulk crystal, with 3 trilayers, of which the lowest is held. Its back is bare and relaxed. Here its cell has 73 O and 36 Hf in all, on 1.31 nm², which makes 0.76 of the added species per nm².", "definition": "A binding energy is the energy that takes one electron out of that atom's core shell, with the other electrons relaxed and the nuclei held, as in the main line of an X-ray photoelectron spectrum (XPS). It counts from the clean face's vacuum level, with the substrate's own lines held where they are on the clean face, as spectra are aligned in practice. A measured spectrum counts from the sample's Fermi level, and so lies several eV lower, so it's the distances between the lines here, the substrate's included, that compare with one. A shift is this line less the other, so that a positive one is a higher binding energy. Its initial-state part is the change in the depth of the shell's Kohn–Sham level without a hole, and its final-state part is the rest, which is negative where the hole is better screened. Satellites, multiplets and vibrations are left out.", "method": "Plane-wave PAW DFT in VASP 6.6.1, in r²SCAN, HSE06 and PBEsol, all on that one structure, with a cutoff of 450 eV, real-space projectors, Gaussian smearing of 0.05 eV, the Γ point, and the Coulomb kernel cut off across the vacuum. The PAW files are O and Hf_sv_GW. Each energy is the difference of two self-consistent total energies, with and without the hole (ΔSCF). The hole is spherical and has no spin, and the rest of the core is frozen. The runs have no spin. The electron leaves the slab. Our own classical correction turns the thin slab, with a hole in every cell, into a thick solid with one hole. It treats the hole as a charge in a layered dielectric (after Komsa and Pasquarello, Phys. Rev. Lett. 110, 095505, 2013), whose permittivity is the slab's own answer to a field in r²SCAN. With a hole the bands' fillings are held, with few or no empty bands, so VASP's warnings of too few bands and of their order are expected. The energy is minimised until a step gains under 3 meV, or for at most 16 steps (twice, if those still gain over 30), in PBEsol from the ground state's orbitals, and then in each other functional from the last one's. That aims at the state which grows out of the ground state, though where the hole pulls an empty level down, electrons can drift into it. Charges are Bader's, from critic2, and count the hole's own. They're only a rough guide to a shift, since a hole makes its atom's basin swell, and the border between two atoms of one element moves easily. So a species' gain of Bader electrons overstates what the hole draws from the slab, most of all where its atom is bonded to the surface. A bond here is a distance within about 0.4 Å of the sum of two covalent radii.", "scale": "The calculation gives only differences, so each functional is made to match one measured line of each element, which no shift depends on: O 1s at 539.9 eV in H2O gas (as given by Ozaki et al., 2016); Hf 4f7/2 at 14.2 eV from the Fermi level in hafnium (as given by the X-Ray Data Booklet), with HSE06 made to match r²SCAN on HfCl4 gas instead. ", "known_errors": "Our lab check was on OH, water and small molecules on oxides, half of them on TiO₂. r²SCAN missed 14 measured shifts between two lines of one element in one sample by 0.30 eV on average, or 11% of their mean size (HSE06 by 0.31 eV and PBEsol by 0.29 eV), and by 1.1 at most, and had the right sign in 14 of the 14 of 0.2 eV or more. It missed 4 distances between lines of unlike elements by 0.34 eV on average, or 0.16% (HSE06 by 0.26 eV and PBEsol by 0.53 eV), and by 0.5 at most. That met our own marks. It had no case like this one, with such a species on this sort of substrate, so these values' errors may be larger. A transition metal's own line in a compound is less sure: r²SCAN missed 6 measured shifts of Ti, Cr, Fe and Co between gases by 0.45 eV on average, or 18% (HSE06 by 0.30 eV). The scale of Hf is set in a metallic crystal, and carries over to other materials less well. On such scales r²SCAN's binding energies of gases were off from measurements by -0.1 to +0.1 eV for Sn, -1.2 to -0.3 eV for Ti, -1.1 to -0.3 eV for Cr, +0.3 to +0.4 eV for Fe and +0.2 to +0.9 eV for Co (at most 0.3%), and no other element was tested. A distance between such a line and another element's has that error too, and shifts between like compounds should be surer. On the molecules by which we chose the PAW files, r²SCAN's shifts differed on average from those of all-electron PySCF, whose whole core relaxes, by 0.03 eV for O (2%; 8 molecules; 0.05 eV in the final-state part alone) and 0.04 eV for Hf (2%; 3 molecules; 0.25 eV in the final-state part alone). In tests on a few insulators and semiconductors, a line moved by 0.03 eV on average and 0.16 at most with the holes twice as far apart, at the same coverage (21 holes, in PBEsol); by 0.03 eV on average and 0.10 at most with a thicker slab (9 holes, in PBEsol); by 0.01 eV on average and 0.08 at most with a finer k-mesh (15 holes, in PBEsol); by 0.03 eV on average and 0.13 at most with a cutoff of 600 eV and exact projectors (9 holes, in r²SCAN). Between our thin slabs of one compound, the distance of the substrate's own lines from each other varies by up to about 0.4 eV (0.7 in SrTiO₃). No shift of a surface species from a free molecule was checked against measurements, and such a one also has the error of the face's vacuum level. The lines are for this coverage, and include the field of the species in the other cells. In three PBEsol tests outside metals, a quarter of the coverage moved a line by 0.14 to 0.37 eV, or 14 to 27% of the species' change to the vacuum level. A line also depends on its structure: bonds 0.02 Å shorter moved one molecule's Hf 4f by 0.22 eV.", "substrate": {"about": "Its own lines are of a hole on one atom near the clean slab's middle, which is only 4 Å under its outermost atoms, moved by their initial-state shifts to the mean of that element's atoms there.", "binding_energy_eV": {"Hf 4f7/2": {"r²SCAN": 21.57, "HSE06": 21.54, "PBEsol": 21.24}, "O 1s": {"r²SCAN": 535.48, "HSE06": 535.48, "PBEsol": 535.65}}, "standard_deviation_of_those_atoms'_levels_in_r²SCAN_eV": {"Hf": 0.1, "O": 0.33}, "electronic_permittivity_in_the_slab's_middle_in_r²SCAN": 4.5, "change_of_the_vacuum_level_from_the_clean_face's_in_r²SCAN_eV": 0.07}, "lines": [{"line": "O 1s", "atom": "O1", "which_is": "O, bonded to O and 2 Hf of the surface", "atoms_like_it_with_itself": 1, "bond_lengths_ang": {"surface O": [1.49], "surface Hf": [2.18, 2.3]}, "height_over_the_clean_face's_outermost_heavy_atom_ang": 0.3, "doubt": "Its energy was slow to settle, probably as electrons drifted into a level that the hole pulls down. So every functional's value may include some or all of that transfer, and a measured line may be split, or lie higher. ", "binding_energy_eV": {"r²SCAN": 537.75, "HSE06": 537.96, "PBEsol": 537.83}, "shifts": [{"from": "the substrate's own line", "eV": {"r²SCAN": 2.27, "HSE06": 2.48, "PBEsol": 2.17}, "initial-state_part_in_r²SCAN_eV": 2.02, "final-state_part_in_r²SCAN_eV": 0.25}, {"from": "free H2O's O bonded to 2 H", "eV": {"r²SCAN": -2.15, "HSE06": -1.94, "PBEsol": -2.07}, "initial-state_part_in_r²SCAN_eV": 1.97, "final-state_part_in_r²SCAN_eV": -4.12}], "in_r²SCAN": {"bader_charge_without_and_with_the_hole_e": [-0.63, -0.36], "species'_gain_of_bader_electrons_with_the_hole": 0.73, "correction_for_the_hole's_images_already_included_eV": 2.23}}, {"line": "Hf 4f7/2", "atom": "Hf2", "which_is": "surface Hf bonded to 6 O, and to O of the species", "atoms_like_it_with_itself": 1, "bond_lengths_ang": {"O": [1.98, 2.05, 2.08, 2.22, 2.25, 2.25], "species O": [2.3]}, "height_over_the_clean_face's_outermost_heavy_atom_ang": -0.8, "binding_energy_eV": {"r²SCAN": 21.48, "HSE06": 21.46, "PBEsol": 21.16}, "shifts": [{"from": "the substrate's own line", "eV": {"r²SCAN": -0.09, "HSE06": -0.07, "PBEsol": -0.08}, "initial-state_part_in_r²SCAN_eV": -0.26, "final-state_part_in_r²SCAN_eV": 0.17}], "in_r²SCAN": {"bader_charge_without_and_with_the_hole_e": [2.63, 2.77], "correction_for_the_hole's_images_already_included_eV": 2.17}}, {"line": "Hf 4f7/2", "atom": "Hf3", "which_is": "surface Hf bonded to 6 O, and to O of the species", "atoms_like_it_with_itself": 1, "bond_lengths_ang": {"O": [2.03, 2.1, 2.12, 2.14, 2.14, 2.29], "species O": [2.18]}, "height_over_the_clean_face's_outermost_heavy_atom_ang": -1.4, "binding_energy_eV": {"r²SCAN": 21.86, "HSE06": 21.87, "PBEsol": 21.51}, "shifts": [{"from": "the substrate's own line", "eV": {"r²SCAN": 0.29, "HSE06": 0.33, "PBEsol": 0.27}, "initial-state_part_in_r²SCAN_eV": 0.16, "final-state_part_in_r²SCAN_eV": 0.13}], "in_r²SCAN": {"bader_charge_without_and_with_the_hole_e": [2.63, 2.77], "correction_for_the_hole's_images_already_included_eV": 2.13}}, {"line": "O 1s", "atom": "O4", "which_is": "surface O bonded to 3 Hf, and to O of the species", "atoms_like_it_with_itself": 1, "bond_lengths_ang": {"Hf": [2.23, 2.25, 2.29], "species O": [1.49]}, "height_over_the_clean_face's_outermost_heavy_atom_ang": -0.7, "doubt": "Its energy was slow to settle, probably as electrons drifted into a level that the hole pulls down. So every functional's value may include some or all of that transfer, and a measured line may be split, or lie higher. ", "binding_energy_eV": {"r²SCAN": 537.88, "HSE06": 537.92, "PBEsol": 538.02}, "shifts": [{"from": "the substrate's own line", "eV": {"r²SCAN": 2.4, "HSE06": 2.43, "PBEsol": 2.37}, "initial-state_part_in_r²SCAN_eV": 2.0, "final-state_part_in_r²SCAN_eV": 0.4}], "in_r²SCAN": {"bader_charge_without_and_with_the_hole_e": [-0.78, -0.46], "correction_for_the_hole's_images_already_included_eV": 2.21}}], "agreement_of_the_functionals": {"shifts_whose_sign_they_agree_on": 4, "shifts_whose_sign_they_disagree_on": 0, "other_shifts_within_0.1_eV_of_zero_in_one_or_more": 1, "their_mean_span": "0.13 eV, or 9% of the shifts' mean size"}, "clean_face's_top_atoms'_binding_energies_in_r²SCAN_eV": ["O bonded to 2 Hf, 0.0 Å deep: 534.35", "Hf bonded to 6 O, 1.4 Å deep: 21.67", "O bonded to 3 Hf, 0.5 Å deep: 535.17", "Hf bonded to 7 O, 1.4 Å deep: 21.33", "O bonded to 4 Hf, 2.2 Å deep: 535.37", "O bonded to 3 Hf, 1.0 Å deep: 535.04", "O bonded to 3 Hf, 2.5 Å deep: 535.28"], "structure": {"about": "In Å, with z along the outward normal. The atoms with lines are numbered, and the rest of the species and the slab's nearest atoms follow.", "cell_ang": [[11.87, 0.0, 0.0], [-4.945, 11.033, 0.0], [0.0, 0.0, 20.0]], "atoms": ["O1 0.00 0.00 0.00", "Hf2 1.69 1.10 -1.10", "Hf3 -1.38 -0.40 -1.63", "O4 0.72 -0.92 -0.91", "O 3.23 0.20 -0.23", "O -3.28 -0.96 -1.19", "O 2.63 0.28 -2.72", "O 2.99 2.74 -1.19", "O -2.52 1.36 -1.46", "O -0.13 1.13 -2.41", "O -1.75 -0.53 -3.73", "O -0.91 -2.43 -2.14", "O 0.57 2.97 -0.71", "Hf 1.15 -3.05 -1.43", "O 3.12 -2.36 -1.35", "Hf 4.27 -0.64 -1.66", "Hf -0.61 -2.36 -4.26", "Hf -4.53 0.78 -1.42", "Hf -0.44 1.09 -4.52", "Hf 1.76 4.49 -1.42", "Hf -1.28 3.01 -1.69", "O 1.14 -3.27 -3.39", "O 0.67 -0.78 -4.44"]}, "run_times": ["the ground state of a slab in VASP, in PBEsol and then r²SCAN and then HSE06, with its answer to a field (109 atoms): 2,338 s on 16 vCPUs (AMD EPYC).", "a core hole of a slab in VASP, in PBEsol and then r²SCAN and then HSE06, 4 runs (109 atoms): 1,529 to 2,144 s each on 16 vCPUs (AMD EPYC, Intel Xeon)."]}